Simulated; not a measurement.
{"formula": "Sr4WN4Cl2", "space_group": "P2_1/m", "property": "electric field gradients and quadrupole couplings", "method": {"name": "r²SCAN", "program": "dft", "known_error": "In our tests on 74 crystals, 83 quadrupole couplings of various elements lay typically 10% from the measured ones, and within 25% four times in five, though small ones can be far off."}, "notes": ["The gradients are for atoms at rest. Vzz is the tensor's principal value of largest size. A coupling is the size of eQVzz/h, for the isotope's tabulated quadrupole moment Q (Stone, IAEA, INDC(NDS)-0833, 2021). A site's number counts its element's sites in the structure's order.", "Spin–orbit coupling is left out, which can move the gradients at and beside W. In our tests it moved some heavy elements' by next to nothing, and Bi's in Bi₂Se₃ by over half.", "We haven't compared a gradient at W with measurement, so the known error doesn't cover it.", "The remaining notes are on the crystal's structure and ground state.", "The gap in r²SCAN is typically 20 to 30% too narrow, by our tests."], "caution": "Some of these results are doubtful; see the notes after them.", "values": {"sites": {"Sr1": {"Vzz_1e21_V_per_m2": 6.36, "asymmetry": 0.67, "isotope": "87Sr", "quadrupole_coupling_size_MHz": 46.9, "highest_NQR_line_MHz": 7.52}, "Sr2": {"Vzz_1e21_V_per_m2": -12.8, "asymmetry": 0.32, "isotope": "87Sr", "quadrupole_coupling_size_MHz": 94.1, "highest_NQR_line_MHz": 15.5}, "Sr3": {"Vzz_1e21_V_per_m2": 7.47, "asymmetry": 0.63, "isotope": "87Sr", "quadrupole_coupling_size_MHz": 55.1, "highest_NQR_line_MHz": 8.88}, "Sr4": {"Vzz_1e21_V_per_m2": -7.6, "asymmetry": 0.97, "isotope": "87Sr", "quadrupole_coupling_size_MHz": 56.1, "highest_NQR_line_MHz": 8.58}, "W": {"Vzz_1e21_V_per_m2": -11.9, "asymmetry": 0.39}, "N1": {"Vzz_1e21_V_per_m2": -2.47, "asymmetry": 0.94, "isotope": "14N", "quadrupole_coupling_size_MHz": 1.22, "highest_NQR_line_MHz": 1.21}, "N2": {"Vzz_1e21_V_per_m2": -2.6, "asymmetry": 0.78, "isotope": "14N", "quadrupole_coupling_size_MHz": 1.28, "highest_NQR_line_MHz": 1.21}, "N3": {"Vzz_1e21_V_per_m2": -2.37, "asymmetry": 0.12, "isotope": "14N", "quadrupole_coupling_size_MHz": 1.17, "highest_NQR_line_MHz": 0.915}, "Cl1": {"Vzz_1e21_V_per_m2": -1.77, "asymmetry": 0.41, "Vzz_axis": "at 85° to its shortest bond (to Sr)", "isotope": "35Cl", "quadrupole_coupling_size_MHz": 3.49, "highest_NQR_line_MHz": 1.79}, "Cl2": {"Vzz_1e21_V_per_m2": -0.96, "asymmetry": 0.3, "Vzz_axis": "towards a neighbouring Sr", "isotope": "35Cl", "quadrupole_coupling_size_MHz": 1.89, "highest_NQR_line_MHz": 0.958}}}, "structure": {"cell": {"a": 7.997, "b": 5.956, "c": 10.282, "beta": 98.41}, "sites": [["Sr", "2e", 0.0026, 0.25, 0.3762], ["Sr", "2e", 0.2862, 0.25, 0.7016], ["Sr", "2e", 0.4497, 0.25, 0.3775], ["Sr", "2e", 0.8205, 0.25, 0.9188], ["W", "2e", 0.7709, 0.25, 0.6103], ["N", "2e", 0.6041, 0.25, 0.7189], ["N", "2e", 0.9759, 0.25, 0.7213], ["N", "4f", 0.2488, 0.0015, 0.4995], ["Cl", "2e", 0.1594, 0.25, 0.1007], ["Cl", "2e", 0.6835, 0.25, 0.1713]], "relaxed_in": "r²SCAN", "starting_structure": "a guess, made by putting other elements into another crystal's structure, and relaxing or resizing it with learned potentials"}, "ground_state": {"method": "r²SCAN", "program": "dft", "energy_above_hull_meV_per_atom": 0, "magnetic_order": "none"}, "notes_on_the_results": {"notes": ["By Löwdin's projections, Cl1's p orbital along the axis of Vzz holds 1.85 electrons, and the two across it 1.81 each on average; Cl2's p orbital along the axis of Vzz holds 1.84 electrons, and the two across it 1.82 each on average. These counts move charge from anions to cations, so they compare only between sites with like neighbours, and to about 0.03 electron. In our tests an imbalance of under 0.2 electron followed the gradient poorly.", "Where the asymmetry is near 1, Vzz's sign and axis say little."]}, "run_times": {"this_property": ["r²SCAN single point with electric field gradients (22 atoms, 80 k-points): 21 s on 16 vCPUs (Intel Xeon).", "r²SCAN single point (22 atoms, 80 k-points): 18 s on 16 vCPUs (Intel Xeon).", "Together these used 10 vCPU-minutes."]}}